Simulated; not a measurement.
{"formula": "YbOsO3", "space_group": "Cmcm", "property": "magnetic ground state among collinear orders", "method": {"name": "r²SCAN", "program": "dft", "known_error": "On compounds of Ce, Yb and the actinides in our tests, it told rightly whether a magnet has a net moment or is an antiferromagnet in 29 of 41, and gave moments to 30 of 43 that have no magnetic order. Its competing phases and elements may have used any of our builds. Put on one zero, their energies agreed within 0.13 meV per atom in nine of ten, but about one magnetic run in fifty ended in another state."}, "notes": ["The moments are spins alone, and a site's is that within a sphere whose radius is about 0.4 of its atom's shortest bond. That holds only a third to three quarters of a 4d or 5d ion's spin.", "A label such as O2 counts that element's sites, in the structure's order.", "The values with spin–orbit coupling rest on a further run, with no atom moved and the spins started along c. All the others leave it out.", "r²SCAN binds trivalent Yb too weakly, by about 0.6 eV for each Yb atom beyond its usual error, and divalent YbCl₂ by 0.4, in our tests against measurement. It also puts Yb's filled 4f levels too high, which narrows the gap of a compound of divalent Yb or closes it.", "The magnetic orders were compared without spin–orbit coupling, which is strong on Os, and can change which is lowest.", "r²SCAN can give a metal moments that are too large, or that the real one lacks, and can choose the wrong order."], "caution": "Some of these results are doubtful; see the notes after them.", "values": {"magnetic_order": "ferrimagnetic", "kind_of_order_is_decided_in_this_method": false, "net_moment_μB_per_formula_unit": 0.61, "magnetisation_T": 0.13, "site_moments_μB": {"Yb": 0.55, "Os": [0.68, -0.62], "O2": [0.07, -0.07]}, "spin_polarisation_at_fermi_level_percent": -82, "with_spin_orbit": {"sizes_of_spin_moments_μB": {"Yb": 0.46, "Os": 0.61}, "net_spin_moment_μB_per_formula_unit": 0.51}, "without_it_on_the_same_k_points": {"sizes_of_spin_moments_μB": {"Yb": 0.55, "Os": 0.66}, "net_spin_moment_μB_per_formula_unit": 0.59}, "list_of_orders": [{"order": "the ground state's order (spins opposed in none of the Os–Os pairs at 3.24 Å, all at 3.63 Å, none at 5.06 Å, none of the Yb–Yb pairs at 3.98 Å and half of the Os–Yb pairs at 2.95 Å)", "energy_meV_per_magnetic_atom": -13.5}, {"order": "spins opposed in none of the Os–Os pairs at 3.24 Å, all at 3.63 Å, none at 5.06 Å, all of the Yb–Yb pairs at 3.98 Å and half of the Os–Yb pairs at 2.95 Å", "energy_meV_per_magnetic_atom": -12.1}, {"order": "spins opposed in none of the Os–Os pairs at 3.24 Å, all at 3.63 Å, all at 5.06 Å, none of the Yb–Yb pairs at 3.98 Å and half of the Os–Yb pairs at 2.95 Å", "energy_meV_per_magnetic_atom": -9.5}, {"order": "spins opposed in all of the Os–Os pairs at 3.24 Å, all at 3.63 Å, half at 5.06 Å, half of the Yb–Yb pairs at 3.98 Å and half of the Os–Yb pairs at 2.95 Å", "energy_meV_per_magnetic_atom": -5.8}, {"order": "parallel spins", "energy_meV_per_magnetic_atom": 0}, {"order": "Os opposed to Yb (spins opposed in none of the Os–Os pairs at 3.24 Å, none at 3.63 Å, none at 5.06 Å, none of the Yb–Yb pairs at 3.98 Å and all of the Os–Yb pairs at 2.95 Å)", "energy_meV_per_magnetic_atom": 15.8}]}, "structure": {"cell": {"a": 3.242, "b": 9.586, "c": 7.248}, "sites": [["Yb", "4c", 0, 0.2428, 0.25], ["Os", "4a", 0, 0, 0], ["O", "4c", 0, 0.9139, 0.25], ["O", "8f", 0, 0.3705, 0.5514]], "relaxed_in": "r²SCAN", "starting_structure": "a calculated one from the Alexandria database"}, "ground_state": {"method": "r²SCAN", "program": "dft", "energy_above_hull_meV_per_atom": 171}, "notes_on_the_results": {"notes": ["By their coarse meshes of k-points, the list's energies can be several meV off.", "The polarisation is averaged over about 0.1 eV, and is negative since it favours the minority spin.", "The magnetic order is undecided, since the lowest states are too close to rank with confidence. One of them has opposed spins and no net moment, and the values are for another. Os spins are parallel out to 3.24 Å, and opposed in all of the Os–Os pairs at 3.62 Å and in all at 4.86 Å.", "This is the lowest state found from 12 collinear starts. The list's distances and energies, per Yb or Os atom, are from rougher runs with fewer k-points, on the structure relaxed from parallel spins. With the two compared states relaxed and with the full k-points, this state lies 16.0 meV per Yb or Os atom below parallel spins. The list leaves out further states, from +7.5 up.", "With an open 4f shell on Yb, the crystal may really have a gap: in our tests r²SCAN left none in NaYbS₂, to which HSE06 gave 2.2 eV."]}}